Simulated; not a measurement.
{"series": "cyclo[C(CHCH2)CHCHCHCH]* → cyclo[C(CCH2)CHCHCHCH]* + H* on CsCl-type RuSi(110)", "what_changes": "the layer that covers the face", "about": "These values are gathered from the members' own records, and the series may have further members that aren't given here. A pair of members is compared in the methods that have both. The methods disagree on it if two put it in opposite orders, each by more than any stated margin, and it's otherwise too close to tell if one is within that margin. Signs are counted likewise. A percentage is null where the mean size is within the margin. Agreement between methods doesn't show that they're right.", "quantities": [{"quantity": "the top above the reactants, in eV", "methods_and_checks": ["Plane-wave PAW DFT. rev-vdW-DF2 made the structures and vibrations, from starts that learned potentials proposed, and r²SCAN+rVV10, optB88-vdW and RPBE are single points on those structures. optB88-vdW is close kin to rev-vdW-DF2, so their agreement shows little. RPBE has no dispersion, so it binds large fragments too weakly, to the slab and to each other. A star marks what is adsorbed. Energies are electronic, with no zero-point energy unless they say so. PET-MAD ran with D3 dispersion. A covered cell keeps its whole layer, and no barrier to getting through that is counted. Against 15 barriers of small molecules on Ru, Rh, Ir and NiAl, derived from measurements (three are those of functionals that match molecular beams, one of them RPBE), the mean absolute error was 0.41 eV (46% of the mean size) in rev-vdW-DF2, 0.50 (55%) in r²SCAN+rVV10, 0.35 (39%) in optB88-vdW and 0.16 (18%) in RPBE. On average rev-vdW-DF2 put the 7 from the gas 0.56 eV (77%) too low, the 5 splittings on the surface 0.29 eV (31%) too low and the 3 recombinations 0.28 eV (22%) too high. In rev-vdW-DF2, 29 differences between them of over 0.2 eV (0.87 on average) were 58% off, and 86% had the right sign. So rev-vdW-DF2 missed our pass mark (0.2 eV and 25%, with differences under 50% off and 85% right in sign). RPBE met it. Trends between faces are barely tested. No measured case had a halogen, a precursor or a large ligand, or was on Mo or a silicide. That check is of clean faces. Among spectators only two values were checked, water's binding among O on Ru and CO's barrier to burning among O on Rh (with 0.44 of a layer, against the measured 0.5), and the mean absolute error was 0.18 eV (20% of the mean size) in rev-vdW-DF2, 0.33 (37%) in r²SCAN+rVV10, 0.18 (21%) in optB88-vdW and 0.27 (30%) in RPBE. These are too few for a pass."], "members": [{"member": "none", "rev-vdW-DF2": 1.26, "r²SCAN+rVV10": 1.33, "optB88-vdW": 1.44, "RPBE": 1.46}, {"member": "Si*, 14 in the cell, or 14.4 a nm²", "note": "Its own record lists doubts. ", "rev-vdW-DF2": 1.65, "r²SCAN+rVV10": 1.64, "optB88-vdW": 1.72, "RPBE": 1.8}], "agreement": {"margin": 0.05, "all methods but RPBE": {"on_each_member's_sign": {"agree": 2, "disagree": 0}, "on_each_pair's_order": {"agree": 1, "disagree": 0}}, "all methods": {"on_each_member's_sign": {"agree": 2, "disagree": 0}, "on_each_pair's_order": {"agree": 1, "disagree": 0}}, "r²SCAN+rVV10 against rev-vdW-DF2": {"on_each_member's_sign": {"agree": 2, "disagree": 0}, "on_each_pair's_order": {"agree": 1, "disagree": 0}, "mean_difference": 0.03, "mean_absolute_difference_as_percent_of_the_mean_size": 2.7, "mean_absolute_difference_in_changes_between_members_as_percent_of_their_mean_size": 20.5}, "optB88-vdW against rev-vdW-DF2": {"on_each_member's_sign": {"agree": 2, "disagree": 0}, "on_each_pair's_order": {"agree": 1, "disagree": 0}, "mean_difference": 0.125, "mean_absolute_difference_as_percent_of_the_mean_size": 8.6, "mean_absolute_difference_in_changes_between_members_as_percent_of_their_mean_size": 28.2}, "RPBE against rev-vdW-DF2": {"on_each_member's_sign": {"agree": 2, "disagree": 0}, "on_each_pair's_order": {"agree": 1, "disagree": 0}, "mean_difference": 0.175, "mean_absolute_difference_as_percent_of_the_mean_size": 12.0, "mean_absolute_difference_in_changes_between_members_as_percent_of_their_mean_size": 12.8}}}]}